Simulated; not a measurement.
{"formula": "Sr3Ti2RuO9", "space_group": "P-3m1", "property": "magnetic ground state among collinear orders", "method": {"name": "r²SCAN", "program": "dft", "known_error": "On oxides and halides that come out as metals without a U in our tests, it told rightly whether a magnet has a net moment or is an antiferromagnet in 25 of 44, and gave moments to 32 of 38 that have no magnetic order. Its competing phases and elements may have used one too. Put on one zero, their energies agreed within 0.13 meV per atom in nine of ten, but about one magnetic run in fifty ended in another state."}, "notes": ["The moments are spins alone, and a site's is that within a sphere whose radius is about 0.4 of its atom's shortest bond. That holds only a third to three quarters of a 4d or 5d ion's spin.", "A label such as O2 counts that element's sites, in the structure's order.", "Without a U, r²SCAN can turn an insulating oxide or halide with moments into a metal.", "r²SCAN can give a metal moments that are too large, or that the real one lacks, and can choose the wrong order."], "caution": "Some of these results are doubtful; see the notes after them.", "structure": {"cell": {"a": 5.531, "c": 6.78}, "sites": [["Sr", "1a", 0, 0, 0], ["Sr", "2d", "1/3", "2/3", 0.3327], ["Ti", "2d", "1/3", "2/3", 0.8341], ["Ru", "1b", 0, 0, 0.5], ["O", "3e", 0.5, 0, 0], ["O", "6i", 0.1675, 0.8325, 0.6678]], "relaxed_in": "r²SCAN", "starting_structure": "a calculated one from the Alexandria database"}, "values": {"magnetic_order": "ferromagnetic", "kind_of_order_is_decided_in_this_method": true, "net_moment_μB_per_formula_unit": 2.0, "magnetisation_T": 0.13, "site_moments_μB": {"Ti": -0.04, "Ru": 1.12, "O2": 0.09}, "spin_polarisation_at_fermi_level_percent": -100, "whole_band_gap_of_the_insulating_spin_eV": 2.24, "list_of_orders": [{"order": "parallel spins", "energy_meV_per_magnetic_atom": 0}, {"order": "spins opposed in none of the Ru–Ru pairs at 5.53 Å and half at 6.78 Å", "energy_meV_per_magnetic_atom": 2.2}, {"order": "spins opposed in none of the Ru–Ru pairs at 5.53 Å and all at 6.78 Å", "energy_meV_per_magnetic_atom": 35}, {"order": "spins opposed in 2/3 of the Ru–Ru pairs at 5.53 Å and all at 6.78 Å", "energy_meV_per_magnetic_atom": 85}]}, "ground_state": {"method": "r²SCAN", "program": "dft", "energy_above_hull_meV_per_atom": 0}, "notes_on_the_results": {"notes": ["By their coarse meshes of k-points, the list's energies can be several meV off.", "The polarisation is averaged over about 0.1 eV, and is negative since it favours the minority spin.", "This is the lowest state found from eight collinear starts. The list's distances and energies, per Ru, are from rougher runs with fewer k-points, on the structure relaxed from parallel spins. With the full k-points, and relaxed only where that promised a gain, the best other state lies 6.8 meV per Ru higher. The list leaves out further states, from +92 up.", "The Ru ions lie on a symmetry axis and, by a rough count from the net moment, may have their d level partly filled. Uniform strains that split it led to no clearly lower state, but no run started from a Jahn–Teller distortion that alternates from ion to ion. So r²SCAN could have missed a gap that needs such a distortion, or an order of the orbitals or charges.", "The ground state's Fermi level lies about 0.7 eV below a gap of about 0.8 eV, with 2 holes between them for every 15 atoms. It is a half-metal, with its gap in the majority spin.", "The ground state leaves out spin–orbit coupling, which is strong on Ru, and can change or remove the moments, and with them the order and any gap."]}}